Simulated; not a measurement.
{"formula": "NiRhPt2", "space_group": "P4/mmm", "property": "relaxed structure and formation energy", "method": {"name": "r²SCAN", "program": "dft", "known_error": "On magnetic metals in our tests, it missed measured formation enthalpies by 0.08 eV per atom and volumes by 2% on average. Its competing phases and elements may have used any of our builds. Put on one zero, their energies agreed within 0.13 meV per atom in nine of ten, but about one magnetic run in fifty ended in another state."}, "notes": ["A learned potential took the relaxation's first steps, and DFT finished it. No distortion of lower symmetry was looked for, except any that an order of spins or orbitals brings, so the crystal may be unstable against one.", "The values with spin–orbit coupling rest on a further run, with no atom moved and the spins started along c. All the others leave it out.", "The hull is built from a list of measured and predicted phases of these elements, in the same method. Most of those were relaxed by a learned potential and then loosely by DFT, which in a few left the potential's cell as it was.", "In our tests the cohesive energies of 22 transition metals missed by 0.4 eV per atom on average, and a compound carries its elements' errors in proportion.", "The states at the Fermi level are averaged over about 0.1 eV.", "The formation energy is relative to ferromagnetic fcc Ni, fcc Rh and fcc Pt.", "r²SCAN can give a metal moments that are too large, or that the real one lacks, and can choose the wrong order."], "structure": {"cell": {"a": 3.817, "c": 3.812}, "sites": [["Ni", "1a", 0, 0, 0], ["Rh", "1c", 0.5, 0.5, 0], ["Pt", "2e", 0, 0.5, 0.5]], "relaxed_in": "r²SCAN", "before_relaxation": {"source": "a calculated one from the Alexandria database", "space_group": "P4/mmm", "cell": {"a": 3.851, "c": 3.848}, "sites": [["Ni", "1a", 0, 0, 0], ["Rh", "1c", 0.5, 0.5, 0], ["Pt", "2e", 0, 0.5, 0.5]]}}, "values": {"formation_energy_eV_per_atom": -0.064, "energy_above_hull_meV_per_atom": 29, "cohesive_energy_eV_per_atom": 5.43, "band_gap_eV": 0.0, "states_at_fermi_level_per_eV_per_atom": 1.22, "unenhanced_sommerfeld_coefficient_mJ_per_K2_per_mol_of_atoms": 2.88, "density_g_per_cm3": 16.49, "volume_Å3_per_atom": 13.89, "magnetic_order": "ferromagnetic", "kind_of_order_is_decided_in_this_method": true, "net_moment_μB_per_formula_unit": 1.89, "formation_energy_with_spin_orbit_eV_per_atom": -0.064, "band_gap_with_spin_orbit_eV": 0.0, "states_at_fermi_level_with_spin_orbit_per_eV_per_atom": 1.22, "dimensions_of_bonding": 3, "is_polar": false, "nearest_neighbours_Å": {"Ni–Pt": 2.7, "Rh–Pt": 2.7}, "neighbours": {"Ni": "8 Pt at 2.70 Å and 4 Rh at 2.70 Å [cuboctahedron]", "Rh": "8 Pt at 2.70 Å and 4 Ni at 2.70 Å [cuboctahedron]", "Pt": "4 Ni at 2.70 Å, 4 Rh at 2.70 Å and 4 Pt at 2.70 Å [cuboctahedron]"}, "shortest_distances_of_other_pairs_Å": {"Ni–Ni": 3.81, "Rh–Rh": 3.81}, "lowest_mixture_of_other_formulas": [{"formula": "NiPt2", "space_group": "I4/mmm", "share_of_atoms": 0.75, "formation_energy_eV_per_atom": -0.125, "structure_is_from": "Alexandria"}, {"formula": "Rh", "share_of_atoms": 0.25}], "energy_above_that_mixture_meV_per_atom": 29}, "notes_on_the_results": {"notes": ["Another structure of this formula, one built by analogy with a form of CoNiPt₂, in space group P4/mmm too but with its atoms arranged differently, lies 10 meV per atom below the crystal. That structure has a formation energy of −0.074 eV per atom and 13.9 Å³ per atom, and is listed with 4 atoms in its primitive cell. On its own mesh of k-points, that structure's gap is zero in r²SCAN."]}, "run_times": {"relaxation_and_ground_state": ["The learned potential PET-OMat, first guess at the structure, which DFT may not use (4 atoms): 8 s on 4 vCPUs (Intel Xeon).", "r²SCAN single point, 14 runs: from 7 s (4 atoms, 150 k-points, spin-polarised) to 33 s (8 atoms, 294 k-points, spin-polarised, light settings) on 4 vCPUs (Intel Xeon), summing to 3.6 min.", "r²SCAN single point, 2 runs (spin-polarised): 28 s (8 atoms, 2,025 k-points) and 33 s (16 atoms, 160 k-points, light settings) on 16 vCPUs (Intel Xeon).", "r²SCAN relaxation (4 atoms, 640 k-points, spin-polarised, 5 steps): 14 s on 4 vCPUs (Intel Xeon).", "r²SCAN relaxation, 3 runs (spin-polarised): from 24 s (4 atoms, 4,050 k-points, 5 steps) to 45 s (8 atoms, 2,025 k-points, 4 steps) on 16 vCPUs (Intel Xeon), summing to 95 s.", "r²SCAN single point with band energies (4 atoms, 4,050 k-points, bands at 322 k-points, spin-polarised): 24 s on 16 vCPUs (Intel Xeon).", "r²SCAN single point with density of states (4 atoms, 2,662 k-points, spin-polarised): 26 s on 4 vCPUs (Intel Xeon).", "r²SCAN+SOC single point with density of states (4 atoms, 2,662 k-points): 33 s on 16 vCPUs (Intel Xeon).", "Together these used 74 vCPU-minutes."]}}